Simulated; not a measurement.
{"material": "amorphous Sc₂Si₂O₇ on monolayer MoS₂", "family": "amorphous insulators on monolayer channels", "design": {"channel": "MoS2", "host": "Si", "guest": "Sc", "share": 0.5, "nitrogen": 0}, "what": "one periodic stack of amorphous Sc₂Si₂O₇ and monolayer MoS₂, with two interfaces", "formula": "Mo12Sc22H8O81S24Si22", "method": "A stack is periodic, with one perfect trigonal prismatic sheet of 12 formula units between the two faces of a film of the insulator. The film was melted and quenched alone by the learned potential PET-MAD, with every mass set to 25 u, and four hydrogens on each face, which extra anions balance (two H₂O in an oxide). Restraints kept it within 21 Å, the anions apart, and each hydrogen on an anion near its face. That potential, with D3's dispersion, laid the sheet on the film and set the stack's height. Then r²SCAN+rVV10 relaxed its atoms for up to about eight steps at Γ, and r²SCAN at one other k-point lined up the sheet and the film's middle by the potentials at their atoms. The insulator's edges are medians over 6 cells of the glass alone, which PET-MAD quenched and r²SCAN relaxed. They are from PBE0 with 1/ε∞ of exact exchange, in one snapshot of PET-MAD's zero-point and 300 K vibrations. The sheet is cut from the 2H crystal, as r²SCAN+rVV10 relaxes that. Its edges are the free sheet's in HSE06, each moved as spin–orbit coupling moves r²SCAN's. The code is our DFT code, but for the crystal, the spin–orbit shifts and the glass's ε∞, which are VASP's.", "check_against_measurements": {"summary": "This method failed its check, against 20 barriers for holes by photoemission on MoS₂ and WS₂ of one or more layers. A change of insulator was 1.31 eV off (root mean square), where 0.5 was allowed and predicting no change gives 1.28. The values were 1.0 eV off, and the worst, one each of TiO₂ and ZnO, 2.5 eV. Three changes of channel on silica were 0.95 eV off, against 0.57. Six conduction edges by internal photoemission were from 0.4 eV too low to 1.4 eV too high. These figures are from before hydrogen was tethered to the anions in the melt. The channel's gap, which the barrier for electrons subtracts, is unchecked, as are the density, the permittivity and the bonds.", "properties": {}}, "caveats": ["The barriers rest on the dipoles of the film's faces, which the potential and the assumed amount of hydrogen set, and the standard errors leave that out. The potential feels no long-range field, and nothing keeps a film unpolarised. So a stack's barriers are for the film's middle, between faces whose own can differ by 2 eV. An insulator that is grown on a sheet may meet it quite differently, and its screening of the sheet's gap isn't included.", "A stack has a gap if r²SCAN gives it over 0.3 eV at its one k-point. The others are averaged in, and the mean is unsound if they are the majority.", "By our own rule, a cell is partly crystallised if its cations' strongest Bragg peak is over half a perfect crystal's. Glassy ones have 0.15 to 0.4 of it, and some lie between.", "The hybrid's gaps of these glasses can miss those of real films by about 2 eV either way. Silica's is 9.9 eV against a measured 8.9 (Afanas'ev and Stesmans, 2000).", "The quick quench leaves defects in some films, such as molecules of water, or silicon with under four anions."], "against_photoemission": "This very pair wasn't compared. In the check's SiO₂ on monolayer MoS₂, the insulator's conduction edge over the channel's valence edge is 1.41 eV above one group's measured value. In the check's SiO₂ on multilayer MoS₂, the insulator's conduction edge over the channel's valence edge is 0.97 eV above one group's measured value. This design may miss by another amount.", "this_stack": {"electron_barrier_ev": 2.403, "hole_barrier_ev": 2.968, "r2scan_gap_at_one_k_point_ev": 2.087}, "mean_of_all_stacks": {"electron_barrier_ev": 2.617, "hole_barrier_ev": 2.756, "percent_with_a_gap": 100.0}, "partly_crystallised": false, "strongest_bragg_peak_of_the_cations": 0.219, "closest_pair_across_without_hydrogen": {"atoms": "S–O", "angstrom": 2.75}, "hydrogens_on_no_anion": 0, "quench_ps": 14.4, "structure_from_learned_potential": {"lattice_angstrom": [[11.0, 0.0, 0.0], [-5.5, 9.526, 0.0], [0.0, 0.0, 24.528]], "sites_fractional": [["Mo", 0.1891, 0.6839, 0.061], ["S", 0.8566, 0.3499, 0.9968], ["S", 0.8589, 0.3517, 0.1232], ["Mo", 0.3556, 0.0146, 0.0609], ["S", 0.0231, 0.6837, 0.997], ["S", 0.023, 0.6844, 0.124], ["Mo", 0.1884, 0.1812, 0.0606], ["S", 0.8551, 0.8487, 0.9977], ["S", 0.8563, 0.8491, 0.1245], ["Mo", 0.356, 0.5169, 0.0611], ["S", 0.0224, 0.1819, 0.9972], ["S", 0.0228, 0.1832, 0.124], ["Mo", 0.523, 0.8488, 0.0606], ["S", 0.1901, 0.5197, 0.9986], ["S", 0.1885, 0.5168, 0.1245], ["Mo", 0.5236, 0.3499, 0.0611], ["S", 0.1889, 0.0151, 0.9972], ["S", 0.1889, 0.0152, 0.1243], ["Mo", 0.6888, 0.6825, 0.0611], ["S", 0.3562, 0.3494, 0.9979], ["S", 0.356, 0.348, 0.1235], ["Mo", 0.8561, 0.0154, 0.0609], ["S", 0.5226, 0.6824, 0.9975], ["S", 0.523, 0.6836, 0.1246], ["Mo", 0.6906, 0.183, 0.0609], ["S", 0.3563, 0.8488, 0.9971], ["S", 0.3569, 0.8483, 0.1235], ["Mo", 0.8566, 0.5174, 0.0604], ["S", 0.5231, 0.183, 0.9979], ["S", 0.5228, 0.1817, 0.1244], ["Mo", 0.0222, 0.849, 0.0606], ["S", 0.6884, 0.5162, 0.9975], ["S", 0.6896, 0.5163, 0.1243], ["Mo", 0.0237, 0.3501, 0.0602], ["S", 0.69, 0.0159, 0.9975], ["S", 0.6894, 0.0161, 0.1244], ["Sc", 0.7692, 0.4787, 0.7497], ["O", 0.9992, 0.7514, 0.8567], ["O", 0.7403, 0.3138, 0.7926], ["O", 0.9454, 0.324, 0.8557], ["O", 0.148, 0.5048, 0.6751], ["Sc", 0.5553, 0.1161, 0.2527], ["O", 0.6819, 0.8533, 0.7186], ["O", 0.0429, 0.7426, 0.5432], ["O", 0.429, 0.049, 0.4265], ["O", 0.38, 0.0977, 0.7765], ["Si", 0.7141, 0.47, 0.4526], ["Sc", 0.6988, 0.9791, 0.3221], ["O", 0.7378, 0.0747, 0.8215], ["Sc", 0.3935, 0.0464, 0.5104], ["O", 0.9761, 0.2247, 0.6589], ["Sc", 0.1557, 0.3487, 0.732], ["O", 0.0306, 0.0987, 0.5697], ["O", 0.8454, 0.8955, 0.3639], ["Sc", 0.309, 0.3055, 0.302], ["Si", 0.5045, 0.7503, 0.3907], ["Si", 0.7512, 0.1068, 0.5186], ["O", 0.5447, 0.7021, 0.8222], ["Si", 0.008, 0.6294, 0.4961], ["O", 0.8394, 0.8139, 0.5827], ["O", 0.3385, 0.8875, 0.3317], ["Sc", 0.9564, 0.9439, 0.2898], ["O", 0.8646, 0.4059, 0.683], ["O", 0.2925, 0.6653, 0.2736], ["Si", 0.8252, 0.4064, 0.2687], ["O", 0.8544, 0.2, 0.5668], ["O", 0.1724, 0.3611, 0.3328], ["Si", 0.2065, 0.1036, 0.4152], ["O", 0.3077, 0.4059, 0.6529], ["O", 0.4317, 0.4377, 0.8497], ["O", 0.9152, 0.5605, 0.2384], ["O", 0.9342, 0.883, 0.4657], ["O", 0.6375, 0.8444, 0.6136], ["O", 0.0666, 0.8486, 0.2554], ["Sc", 0.5486, 0.2911, 0.3495], ["Si", 0.2328, 0.4886, 0.6246], ["O", 0.108, 0.5666, 0.5145], ["O", 0.2096, 0.2015, 0.7445], ["Si", 0.8294, 0.2391, 0.8084], ["O", 0.2754, 0.0432, 0.6816], ["O", 0.3234, 0.8489, 0.4965], ["Si", 0.082, 0.6908, 0.8209], ["Sc", 0.6327, 0.1229, 0.4193], ["Si", 0.053, 0.2655, 0.3782], ["O", 0.5875, 0.5639, 0.6566], ["O", 0.5508, 0.6496, 0.4237], ["Sc", 0.9488, 0.7823, 0.3995], ["Si", 0.3769, 0.8353, 0.274], ["Si", 0.704, 0.82, 0.5602], ["O", 0.653, 0.5453, 0.7825], ["O", 0.5785, 0.46, 0.4834], ["O", 0.5924, 0.6814, 0.5279], ["O", 0.1476, 0.9542, 0.379], ["O", 0.738, 0.2726, 0.2303], ["Sc", 0.8523, 0.9927, 0.4336], ["O", 0.6139, 0.9179, 0.4067], ["Sc", 0.6591, 0.6255, 0.3441], ["Si", 0.3782, 0.9499, 0.7863], ["O", 0.0643, 0.7085, 0.4377], ["O", 0.0839, 0.1566, 0.4166], ["Sc", 0.0239, 0.6161, 0.6876], ["O", 0.5663, 0.7475, 0.3308], ["Sc", 0.1545, 0.4251, 0.4917], ["Si", 0.9948, 0.2094, 0.5941], ["O", 0.6064, 0.1071, 0.5128], ["O", 0.5025, 0.4452, 0.3312], ["Si", 0.2809, 0.9488, 0.6339], ["O", 0.8245, 0.1599, 0.4591], ["Si", 0.4538, 0.4501, 0.6879], ["O", 0.856, 0.717, 0.3086], ["O", 0.3369, 0.6931, 0.3948], ["O", 0.1176, 0.6, 0.8635], ["Sc", 0.2517, 0.9988, 0.2924], ["O", 0.6601, 0.3216, 0.4226], ["O", 0.2253, 0.072, 0.4779], ["Si", 0.857, 0.2555, 0.6908], ["Sc", 0.5726, 0.9329, 0.6686], ["O", 0.4605, 0.956, 0.8432], ["O", 0.463, 0.9108, 0.7415], ["O", 0.3451, 0.9367, 0.234], ["O", 0.126, 0.368, 0.5775], ["O", 0.8669, 0.6597, 0.692], ["Sc", 0.161, 0.555, 0.3367], ["Sc", 0.2779, 0.8487, 0.4131], ["O", 0.1683, 0.7813, 0.643], ["O", 0.8143, 0.9769, 0.2542], ["O", 0.3214, 0.6273, 0.5903], ["O", 0.8992, 0.1564, 0.3537], ["O", 0.3322, 0.2217, 0.3794], ["O", 0.7053, 0.129, 0.678], ["O", 0.0708, 0.3959, 0.4159], ["Si", 0.5125, 0.5633, 0.4829], ["Sc", 0.2442, 0.7461, 0.5656], ["Si", 0.1095, 0.4484, 0.8532], ["Si", 0.9776, 0.6913, 0.2807], ["O", 0.3464, 0.4766, 0.4874], ["Sc", 0.6129, 0.8858, 0.789], ["Sc", 0.0414, 0.9327, 0.5405], ["O", 0.4148, 0.5025, 0.7446], ["O", 0.8447, 0.5064, 0.4924], ["O", 0.1457, 0.1092, 0.287], ["O", 0.7647, 0.5971, 0.4086], ["Si", 0.3274, 0.164, 0.7282], ["O", 0.9247, 0.2548, 0.7514], ["O", 0.3406, 0.4592, 0.2397], ["O", 0.9575, 0.3934, 0.2976], ["O", 0.1959, 0.415, 0.8988], ["O", 0.4619, 0.3084, 0.7023], ["O", 0.629, 0.1313, 0.3346], ["O", 0.2195, 0.8207, 0.7921], ["O", 0.5479, 0.9214, 0.2635], ["O", 0.4303, 0.1906, 0.281], ["O", 0.9879, 0.5935, 0.7702], ["O", 0.4207, 0.9409, 0.6177], ["O", 0.728, 0.4237, 0.3128], ["Si", 0.5167, 0.5535, 0.8009], ["O", 0.0599, 0.6655, 0.3302], ["O", 0.177, 0.4543, 0.795], ["Sc", 0.751, 0.7474, 0.6681], ["O", 0.7419, 0.9508, 0.5166], ["O", 0.2444, 0.9949, 0.5754], ["H", 0.3604, 0.4578, 0.2013], ["H", 0.3323, 0.5435, 0.247], ["H", 0.9256, 0.2964, 0.3089], ["H", 0.7695, 0.9611, 0.2191], ["H", 0.5484, 0.0422, 0.8497], ["H", 0.977, 0.8151, 0.8385], ["H", 0.435, 0.3523, 0.8472], ["H", 0.2831, 0.4245, 0.8842]]}, "structure_after_r2scan": {"lattice_angstrom": [[11.0, 0.0, 0.0], [-5.5, 9.526, 0.0], [0.0, 0.0, 24.528]], "sites_fractional": [["Mo", 0.2268, 0.7004, 0.0611], ["S", 0.8938, 0.3665, 0.997], ["S", 0.895, 0.3668, 0.1243], ["Mo", 0.3929, 0.0318, 0.0603], ["S", 0.0601, 0.6996, 0.9971], ["S", 0.0604, 0.7, 0.1247], ["Mo", 0.2258, 0.1986, 0.0605], ["S", 0.8932, 0.8659, 0.9973], ["S", 0.8932, 0.8654, 0.1247], ["Mo", 0.3933, 0.5335, 0.0607], ["S", 0.0593, 0.1988, 0.997], ["S", 0.0605, 0.1997, 0.1247], ["Mo", 0.5604, 0.8656, 0.06], ["S", 0.2273, 0.5358, 0.9982], ["S", 0.2261, 0.5333, 0.1246], ["Mo", 0.5603, 0.3658, 0.061], ["S", 0.2259, 0.0319, 0.9968], ["S", 0.2269, 0.0325, 0.1243], ["Mo", 0.7263, 0.6986, 0.0608], ["S", 0.3933, 0.3662, 0.9971], ["S", 0.3928, 0.3652, 0.1238], ["Mo", 0.8938, 0.0328, 0.0611], ["S", 0.5601, 0.6986, 0.9966], ["S", 0.5601, 0.6998, 0.1244], ["Mo", 0.7274, 0.1999, 0.0611], ["S", 0.3931, 0.8654, 0.9964], ["S", 0.3952, 0.8657, 0.1234], ["Mo", 0.8938, 0.533, 0.061], ["S", 0.5607, 0.1995, 0.9972], ["S", 0.558, 0.1966, 0.1245], ["Mo", 0.06, 0.8659, 0.0609], ["S", 0.7267, 0.5321, 0.9971], ["S", 0.7266, 0.5323, 0.1247], ["Mo", 0.0605, 0.3664, 0.0606], ["S", 0.7279, 0.0338, 0.9971], ["S", 0.7261, 0.0321, 0.1244], ["Sc", 0.7635, 0.4748, 0.7513], ["O", 0.9921, 0.7448, 0.8597], ["O", 0.732, 0.3082, 0.7938], ["O", 0.9371, 0.3184, 0.8567], ["O", 0.141, 0.5014, 0.6759], ["Sc", 0.5474, 0.1143, 0.2528], ["O", 0.6722, 0.8445, 0.7212], ["O", 0.0344, 0.7416, 0.5396], ["O", 0.4247, 0.0525, 0.4239], ["O", 0.3696, 0.0921, 0.775], ["Si", 0.7049, 0.4687, 0.4502], ["Sc", 0.6931, 0.9737, 0.3214], ["O", 0.7274, 0.0684, 0.8234], ["Sc", 0.3844, 0.0472, 0.5076], ["O", 0.9669, 0.2201, 0.66], ["Sc", 0.1476, 0.3451, 0.7325], ["O", 0.0216, 0.0968, 0.5691], ["O", 0.8437, 0.904, 0.3609], ["Sc", 0.2945, 0.3008, 0.3008], ["Si", 0.4986, 0.7437, 0.3899], ["Si", 0.7365, 0.0965, 0.5202], ["O", 0.5259, 0.6877, 0.8219], ["Si", 0.9993, 0.6278, 0.4927], ["O", 0.8325, 0.8114, 0.5834], ["O", 0.3364, 0.8907, 0.3303], ["Sc", 0.9485, 0.9412, 0.2859], ["O", 0.8565, 0.3998, 0.6855], ["O", 0.2873, 0.6618, 0.2739], ["Si", 0.8061, 0.4089, 0.2707], ["O", 0.8371, 0.1881, 0.5694], ["O", 0.1523, 0.3525, 0.3306], ["Si", 0.1905, 0.0955, 0.4138], ["O", 0.2977, 0.401, 0.6499], ["O", 0.4179, 0.4221, 0.8469], ["O", 0.9048, 0.5589, 0.2388], ["O", 0.9227, 0.8793, 0.4645], ["O", 0.6289, 0.8374, 0.6165], ["O", 0.0596, 0.8483, 0.2504], ["Sc", 0.5244, 0.2758, 0.3517], ["Si", 0.2213, 0.4845, 0.6239], ["O", 0.0992, 0.5656, 0.5119], ["O", 0.196, 0.1936, 0.7441], ["Si", 0.8204, 0.2328, 0.8099], ["O", 0.2535, 0.0297, 0.6817], ["O", 0.3147, 0.8491, 0.4939], ["Si", 0.0756, 0.686, 0.8232], ["Sc", 0.6304, 0.1229, 0.4181], ["Si", 0.0388, 0.2612, 0.3784], ["O", 0.5779, 0.5563, 0.6565], ["O", 0.5408, 0.6514, 0.4288], ["Sc", 0.9374, 0.7813, 0.3971], ["Si", 0.3709, 0.8321, 0.2734], ["Si", 0.6928, 0.8119, 0.5625], ["O", 0.6399, 0.5387, 0.7795], ["O", 0.569, 0.4551, 0.4816], ["O", 0.5808, 0.6682, 0.5331], ["O", 0.1375, 0.9486, 0.3772], ["O", 0.7274, 0.2761, 0.2314], ["Sc", 0.8382, 0.986, 0.433], ["O", 0.6058, 0.9147, 0.4043], ["Sc", 0.6515, 0.6036, 0.3361], ["Si", 0.3714, 0.9476, 0.7892], ["O", 0.0544, 0.7048, 0.4339], ["O", 0.0698, 0.1495, 0.4147], ["Sc", 0.0165, 0.6101, 0.6887], ["O", 0.565, 0.7382, 0.3312], ["Sc", 0.1459, 0.4219, 0.493], ["Si", 0.9818, 0.2036, 0.5949], ["O", 0.5942, 0.1007, 0.5122], ["O", 0.4785, 0.4342, 0.3357], ["Si", 0.2693, 0.9404, 0.6342], ["O", 0.8153, 0.1529, 0.4617], ["Si", 0.4415, 0.4408, 0.6858], ["O", 0.859, 0.7211, 0.309], ["O", 0.3305, 0.6906, 0.3922], ["O", 0.1104, 0.5939, 0.8653], ["Sc", 0.2423, 0.993, 0.2899], ["O", 0.6557, 0.3214, 0.4199], ["O", 0.2112, 0.0634, 0.4763], ["Si", 0.8474, 0.2486, 0.6928], ["Sc", 0.5623, 0.9247, 0.6715], ["O", 0.4497, 0.9614, 0.8475], ["O", 0.4576, 0.9055, 0.7459], ["O", 0.3372, 0.9304, 0.2326], ["O", 0.1087, 0.3644, 0.5779], ["O", 0.8588, 0.6518, 0.693], ["Sc", 0.1528, 0.5516, 0.3364], ["Sc", 0.2714, 0.8483, 0.4109], ["O", 0.1538, 0.7723, 0.6405], ["O", 0.8108, 0.9847, 0.2532], ["O", 0.306, 0.6221, 0.5886], ["O", 0.8797, 0.1584, 0.3573], ["O", 0.3166, 0.2137, 0.3786], ["O", 0.6959, 0.1213, 0.6805], ["O", 0.0657, 0.3931, 0.417], ["Si", 0.5023, 0.558, 0.4852], ["Sc", 0.2321, 0.7439, 0.563], ["Si", 0.1014, 0.4422, 0.854], ["Si", 0.9773, 0.6944, 0.2783], ["O", 0.3357, 0.4657, 0.49], ["Sc", 0.6054, 0.8762, 0.7913], ["Sc", 0.0311, 0.9284, 0.5395], ["O", 0.3999, 0.4912, 0.7426], ["O", 0.8357, 0.5061, 0.4901], ["O", 0.1364, 0.1042, 0.2863], ["O", 0.753, 0.5947, 0.4058], ["Si", 0.3121, 0.1543, 0.727], ["O", 0.9156, 0.2472, 0.7531], ["O", 0.3387, 0.4603, 0.2399], ["O", 0.9284, 0.3951, 0.3073], ["O", 0.1866, 0.4054, 0.8989], ["O", 0.4445, 0.2962, 0.6992], ["O", 0.6199, 0.134, 0.3336], ["O", 0.2129, 0.8171, 0.7948], ["O", 0.542, 0.9185, 0.264], ["O", 0.4183, 0.1854, 0.2802], ["O", 0.9819, 0.5903, 0.7721], ["O", 0.4111, 0.9342, 0.6224], ["O", 0.6989, 0.4315, 0.3089], ["Si", 0.5016, 0.5415, 0.7992], ["O", 0.0655, 0.6737, 0.3265], ["O", 0.1683, 0.4511, 0.7954], ["Sc", 0.7415, 0.7388, 0.6706], ["O", 0.724, 0.9392, 0.5179], ["O", 0.2381, 0.9869, 0.5744], ["H", 0.3568, 0.4564, 0.2015], ["H", 0.3275, 0.5434, 0.2469], ["H", 0.8911, 0.2979, 0.3205], ["H", 0.7734, 0.9856, 0.2176], ["H", 0.545, 0.0397, 0.8511], ["H", 0.9792, 0.8178, 0.8444], ["H", 0.4163, 0.3343, 0.8426], ["H", 0.2731, 0.4137, 0.8841]]}, "definitions": "The barrier for holes is the channel's valence edge less the insulator's, and that for electrons is the insulator's conduction edge less the channel's. By our own rule, the glass's valence edge passes over one filled level for every 20 anions, which in oxides usually puts it 0.2 to 0.7 eV under the highest, and with nitrogen can put it further. Its conduction edge passes over up to as many empty levels that are spread over fewer than ten atoms.", "run_times": ["r²SCAN and HSE06 on the channel in our DFT code, 2 runs (3 to 12 atoms): 8 to 30 s each on 16 vCPUs (AMD EPYC, Intel Xeon).", "melt, quench and vibrations of the glass with PET-MAD, 6 runs (110 atoms): 1,724 to 2,504 s each on 4 vCPUs (AMD EPYC).", "r²SCAN relaxation of the glass in our DFT code, 6 runs (110 atoms): 144 to 370 s each on 16 vCPUs (AMD EPYC, Intel Xeon).", "levels of the glass in our DFT code, once with HSE06 and twice with dielectric-dependent PBE0, 6 runs (110 atoms): 204 to 1,012 s each on 16 vCPUs (AMD EPYC).", "melt and quench of the film with PET-MAD, 16 runs (133 atoms): 1,835 to 2,863 s each on 4 vCPUs (AMD EPYC).", "relaxation of the sheet on the film with PET-MAD and D3, 16 runs (169 atoms): 465 to 629 s each on 4 vCPUs (AMD EPYC).", "r²SCAN+rVV10 relaxation of the stack in our DFT code, 16 runs (169 atoms): 57 to 307 s each on 16 vCPUs (AMD EPYC, Intel Xeon)."]}